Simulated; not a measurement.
{"formula": "La(CO3)F", "space_group": "P-62m", "property": "point defect", "of": {"defect": "Ca on La's site"}, "method": {"name": "r²SCAN supercell at one k-point, searched from several starting structures in PBEsol, relaxed in VASP, given its energies by single points in our DFT code, corrected for its size, and set against HSE06's band edges", "program": "VASP 6.6.1 for the supercells' structures, with our DFT code for their energies, our DFT code for the band edges and the permittivity, and pydefect 0.10.1 for the correction", "known_error": "Twenty-four acceptors' levels were 0.26 eV from measured ones on average, and mostly too deep, and localised holes were up to 0.8 eV too deep; formation energies were 0.5 eV off for Schottky and Frenkel pairs, nearly all in halides, and a like calculation of neutral oxygen vacancies was 0.8 eV off. All those tests but the oxygen vacancies' had VASP's energies for the supercells, and not our DFT code's. The cells weren't relaxed again in our DFT code, which would usually change the energies only slightly. A capture's relaxation and emission peak are more sensitive to that."}, "notes": ["Charges from +1 to −1 were calculated, in a supercell of 108 atoms whose images lie 9.8 Å apart. There, at one mean-value k-point, away from Γ, VASP relaxed eight defect structures with PBEsol, and then, with r²SCAN, the best at each charge that the defect held. A relaxation stops, often at its first step in the second functional, once it is predicted to gain under 4 meV more in the first or 8 meV in the second, and that gain is counted. One that runs out of steps may have up to 50 meV left. The size correction (after Kumagai and Oba) uses a static permittivity of 12.6 to 13.6 by axis.", "The remaining notes are on the crystal's structure and ground state.", "The gap in r²SCAN is typically 20 to 30% too narrow, by our tests."], "caution": "Some of these results are doubtful; see the notes after them.", "values": {"host_band_gap_eV": 6.84, "stable_charges": [0, -1], "further_charges_may_be_stable": true, "transition_levels": [{"charges": "0/-1", "above_valence_band_eV": 1.54, "below_conduction_band_eV": 5.3, "kind": "hole localised at the defect"}], "formation_energy_with_fermi_level_at_valence_band_top_eV": {"0": 1.06, "-1": 2.6}, "formation_energy_with_fermi_level_in_mid_gap_eV": -0.82, "growth_for_these_energies": {"favours_the_defect": "most", "chemical_potentials_from_elements_at_0_K_eV": {"Ca": -6.97, "La": -9.52}, "in_equilibrium_with": ["O₂ gas at 1000 K and 1 bar", "solid CO₂ from the Materials Project", "solid CaF₂ from the Materials Project", "solid CaCO₃ from the Materials Project"]}, "unpaired_electrons": {"0": 1, "-1": 0}, "capture_of_a_carrier": {"charge_before": 0, "captures": "electron", "zero_phonon_line_eV": 5.3, "relaxation_energy_eV": 1.35, "mean_phonon_energy_meV": 85, "huang_rhys_factor": null, "classical_barrier_to_nonradiative_capture_eV": 2.87, "emission_peak_if_radiative_eV": 3.94, "emission_width_at_300_K_eV": 0.83}}, "structure": {"cell": {"a": 7.254, "c": 4.922}, "sites": [["La", "3f", 0.3271, 0, 0], ["C", "3g", 0.6015, 0, 0.5], ["O", "3g", 0.4231, 0, 0.5], ["O", "6i", 0.6853, 0, 0.2715], ["F", "1a", 0, 0, 0], ["F", "2c", "1/3", "2/3", 0]], "relaxed_in": "r²SCAN", "starting_structure": "a calculated one from the Materials Project"}, "ground_state": {"method": "r²SCAN", "program": "our DFT code", "energy_above_hull_meV_per_atom": 0, "magnetic_order": "none"}, "notes_on_the_results": {"notes": ["The perfect crystal gains by a distortion that a defect or a carrier set off in another calculation, so it is probably unstable at 0 K, and these numbers are for the undistorted form.", "Aligned by the mean electrostatic potential, HSE06's valence-band top lies 0.85 eV below r²SCAN's, and its conduction-band bottom 1.06 eV above r²SCAN's, whose gap is 4.93 eV with the supercell's settings. Unless it is said below, a deep level stays put while those edges move, so its depth changes by that edge's shift.", "The formation energies and levels are from single points in our DFT code with r²SCAN, at the same k-point, on the structures that VASP relaxed: the perfect cell's and the defect's at charges of +1, 0 and −1, and also as the trapped hole distorts it. The elements' energies are our DFT code's too, as the chemical potentials are. The structures, the spins, the orbitals that decide which states count and the relaxation that follows a capture are VASP's. So are r²SCAN's own gap and band edges above.", "At the level (0/−1) the hole is localised on and around one O (one with 1 C and 2 La neighbours). Its energy is taken from the orbital that it empties, in the distorted cell with that orbital filled, since r²SCAN would spread it out, and moves with the valence-band top from r²SCAN to HSE06. It isn't known whether the defect can turn positive, since no starting structure put a second hole into the first one's distortion.", "At a charge of −1, it has 3 F at 2.29 to 2.41 Å and 8 O at 2.48 to 3.07 Å, where La had 3 F at 2.37 to 2.44 Å and 8 O at 2.56 to 2.92 Å. At a charge of 0 the defect has the localised hole. 60% of its orbital is on one O, with 33% in all on two more O nearby. The first O's bond to C, of 1.28 Å, hardly changes, and its 2 bonds to La, of 2.63 Å, lengthen by 0.18 Å.", "At a charge of 0 the defect can capture an electron from the conduction-band bottom, which frees 5.30 eV. The atoms then move, by 7.4 amu^½ Å in mass-weighted distance, and give 1.35 eV to phonons, so the emission peaks at 3.94 eV. Of that relaxation, 0.41 eV is the correction for the cell's size, mostly for the ions' polarisation beyond it. The motion and its forces are only those within the cell. By the forces that set off that motion, the phonons' mean energy is 85 meV, and so the Huang–Rhys factor is 16. That makes the band 0.80 eV wide at half its height in the cold, and 0.83 eV at 300 K. The two states' parabolas cross 2.9 eV up, which is the classical barrier to capture without light. Any error in HSE06's gap passes into these energies. Stiff modes rule the phonons' mean energy, and far softer ones the atoms' motion, so that Huang–Rhys factor can't be trusted. In our tests in GaN, this method's emission peaks were 0.15 to 0.9 eV too low.", "At a charge of +1 at least one starting structure didn't settle, or rearranged the whole cell, and is left out. Much of the conduction-band bottom lies on La, whose 4f levels r²SCAN misplaces, so the defect's levels are less sure than usual.", "Whether the perfect crystal traps a hole as deeply isn't known.", "F₂ and O₂ are taken as no richer than at 1000 K and 1 bar, and all else is at 0 K. With the Fermi level less than 4.24 eV below the conduction-band bottom its energy is below zero, so it would form until it had pushed the Fermi level back.", "Only the nearest neighbours are listed, so longer bonds may be left out. HSE06 often makes so wide a gap too narrow, by a few tenths of an eV or, in the widest, by over 2 eV, so levels may lie further from one edge or both than is given, and one just inside the true gap may be missed. The edges' error also passes into the formation energies of charged states, and of those with a shallow or localised carrier."]}, "run_times": {"this_property": ["Our DFT code, r²SCAN single point, 6 runs: from 11 s (18 atoms, 80 k-points) to 5.1 min (108 atoms, 1 k-point, spin-polarised) on 4 vCPUs, summing to 15 min.", "Our DFT code, HSE06 single point with band energies (18 atoms, 36 k-points, bands at 2 k-points): 55 s on 16 vCPUs (AMD EPYC).", "Our DFT code, r²SCAN single point with band energies, 2 runs (18 atoms, 96 k-points): 11 s (bands at 4 k-points) and 21 s (bands at 16 k-points) on 4 vCPUs.", "Our DFT code, r²SCAN DFPT Γ-point phonons, permittivity and Born charges with their ground state (18 atoms, 80 k-points, further k-points of its own for the field's response): 50 s on 16 vCPUs (AMD EPYC).", "pydefect, finite-size charge corrections, 20 runs: 2 to 4 s each on 4 vCPUs, summing to 53 s.", "Its runs, timed or not, include those on the perfect crystal, and any on an element, but not those behind its hull of competing phases."]}}